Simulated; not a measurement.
{"step": "IrCl3* + B* → IrCl2* + BCl*", "covered_by": "B*, 22 in the cell, or 21.3 a nm²", "face": "Ir(111)", "about": "Part of a network of reactions for the thermal atomic layer deposition of Ir on itself. The slab was cut from the crystal at rev-vdW-DF2's lattice (a = 3.859 Å), and is 11.1 Å thick, with its lowest 67% of atoms held. In rev-vdW-DF2's tests of this slab with Cl, CO and an adatom, a finer k-mesh than the energies' moved an energy of adsorption by up to 0.02 eV (1.0%), a wider cell (where the site was the same) by 0.05 eV (2.3%), and more held layers by 0.06 eV (2.9%), where the percentages are of those energies' mean size.", "method": "Plane-wave PAW DFT in our DFT code. rev-vdW-DF2 made the structures and vibrations, from starts that learned potentials proposed, and r²SCAN+rVV10, optB88-vdW and RPBE are single points on those structures. optB88-vdW is close kin to rev-vdW-DF2, so their agreement shows little. RPBE has no dispersion, so it binds large fragments too weakly, to the slab and to each other. A star marks what is adsorbed. Energies are electronic, with no zero-point energy unless they say so. PET-MAD ran with D3 dispersion. The slab is Ir96, with its lowest 64 atoms held, in a cell of 1.03 nm² by 30 Å, with a dipole correction. Its k-mesh is 2×2 shifted for structures and 3×3 shifted for energies, which are extrapolated from a Gaussian smearing of 0.2 eV. Each energy had a search for lower electronic states. rev-vdW-DF2's also tested for a magnet, and the other methods have spin only where it found one. In a bond or a structure the slab's atoms are marked (s) and the layer's (l), and z is from the slab's highest atom under the layer alone. Atoms count as bonded within 1.22 times the sum of their covalent radii plus 0.1 Å, and hollows of different stacking aren't told apart. Wavenumbers are with the slab held still, so by the reduced mass the stretch of a bond to one of its atoms is too low, by up to about half where that atom is much the lighter. The layer is held still too, so the stretch of a heavy atom's bond to one of its light atoms can be several times too low. The layer serves as the surface. Its atoms stay near their places in the lowest arrangement found in which all touch the slab, and none of the slab's moves by over about 1.8 Å. Each energy is taken against that layer alone. Whatever the equation names is added to the whole layer. Whether such a layer would form, or last at a process's temperature, isn't tested here. Each reactant and product is at its lowest found, in a cell of its own with the whole layer.", "the_layer_alone_in_rev-vdW-DF2": {"copies_by_their_bonds": {"B to 3 Ir": 10, "B to 2 Ir": 6, "B to 1 Ir": 5, "B to 7 Ir": 1}, "contacts_of_bonding_length_between_copies": {"B–B": 33}, "copies_under_a_slab_atom": 1, "it_rebuilds_the_face": "It moves atoms of the slab by up to about 1.4 Å."}, "search": "The learned potential PET-MAD began 18 scans and 40 guesses with the bonds half made, and refined the lowest. DFT tried 1 of its lowest paths, and a lower one may exist. Moves between sites are taken to be faster than the step.", "known_errors": ["Against 15 barriers of small molecules on Ru, Rh, Ir and NiAl, derived from measurements (three are those of functionals that match molecular beams, one of them RPBE), the mean absolute error was 0.41 eV (46% of the mean size) in rev-vdW-DF2, 0.50 (55%) in r²SCAN+rVV10, 0.35 (39%) in optB88-vdW and 0.16 (18%) in RPBE. On average rev-vdW-DF2 put the 7 from the gas 0.56 eV (77%) too low, the 5 splittings on the surface 0.29 eV (31%) too low and the 3 recombinations 0.28 eV (22%) too high. In rev-vdW-DF2, 29 differences between them of over 0.2 eV (0.87 on average) were 58% off, and 86% had the right sign. So rev-vdW-DF2 missed our pass mark (0.2 eV and 25%, with differences under 50% off and 85% right in sign). RPBE met it. Trends between faces are barely tested. No measured case had a halogen, a precursor or a large ligand, or was on Mo or a silicide.", "In all 26 whole reactions that were checked against tabulated enthalpies (of metal halides, carbonyls and RuO₄), all four methods put the way from the gaseous precursor to the film too far uphill, by a mean 1.6 to 1.9 eV a molecule (47% to 57% of the mean size). Their spread doesn't show this error, and how it's shared among the steps is unknown.", "That check is of clean faces. Among spectators only two values were checked, water's binding among O on Ru and CO's barrier to burning among O on Rh (with 0.44 of a layer, against the measured 0.5), and the mean absolute error was 0.18 eV (20% of the mean size) in rev-vdW-DF2, 0.33 (37%) in r²SCAN+rVV10, 0.18 (21%) in optB88-vdW and 0.27 (30%) in RPBE. These are too few for a pass.", "A lower arrangement may exist. A fragment that is no step's reactant has seldom had such a start.", "Of 161 random states and tops on covered faces, a search twice as long from another seed found one lower by over 0.1 eV for 29 (18%), by 1.12 eV at most, and only a higher one for 25. It found one for 1 of the 2 that had none.", "In 14 random cases with no spin in the narrower cells, VASP's r²SCAN+rVV10 gave the saddles' heights over their two ends within 0.008 eV of this program's on average (1.0% of their mean size), and 0.04 eV at worst."], "outcome": "The top is a saddle that was converged on DFT's forces, with a negative curvature along its mode. DFT relaxations from its two sides gave the structures before and after it. Those could stop at 0.05 eV/Å, so either may be a shelf and no true minimum.", "top_above_the_reactants_eV": {"covered": {"rev-vdW-DF2": 0.38, "r²SCAN+rVV10": 0.53, "optB88-vdW": 0.17, "RPBE": -0.11, "range": "0.64 eV, 215% of their mean size (0.36 eV without RPBE)"}}, "rise_of_the_top_from_the_clean_face_eV": {"r²SCAN+rVV10": -0.61, "optB88-vdW": -0.75, "RPBE": -1.39, "signs": "agree"}, "rates": {"about": "By transition-state theory, at kT/h over the highest in free energy of the top and the two sides, with no tunnelling, diffusion or count of equivalent paths. Where two fragments meet, a constant is per site, and is to be multiplied by both coverages. The adsorbate's atoms vibrate harmonically on a rigid slab, with imaginary modes and those under 50 cm⁻¹ raised to that, which understates the entropy of what is loosely bound. They leave out the layer's own vibrations and the entropy of its arrangements. The products apart have no energy here, so no rise to them is counted.", "°C": [200, 300, 400], "forward": {"rev-vdW-DF2_zero_point_change_to_the_top_eV": -0.04, "rev-vdW-DF2_prefactor_over_the_top_at_300_°C_per_s": "9.9e+12", "log10_rate_constant_per_s": {"rev-vdW-DF2": [9.3, 10.0, 10.4], "r²SCAN+rVV10": [7.7, 8.7, 9.4], "optB88-vdW": [11.5, 11.8, 12.0], "RPBE": [13.0, 13.1, 13.1], "range": [5.3, 4.4, 3.7], "range_without_RPBE": [3.8, 3.1, 2.6]}}}, "in_rev-vdW-DF2": {"apart": {"IrCl3*": "Ir to 4 B and 1 Ir; Cl to 1 B (×2)", "B*": "B to 4 B and 1 Ir"}, "along_the_path": {"before": {"eV_against_the_top_on_the_structures_mesh": 0.0, "parting_Ir1–Cl4_Å": 2.38, "forming_Cl4–B5_Å": 2.94, "bonded": "Ir to 4 B; Cl to 1 B; B to 4 B"}, "top": {"eV_against_the_top_on_the_structures_mesh": 0.0, "parting_Ir1–Cl4_Å": 2.39, "forming_Cl4–B5_Å": 2.82, "bonded": "Ir to 4 B; Cl to 1 B; B to 4 B"}, "after": {"eV_against_the_top_on_the_structures_mesh": -1.25, "parting_Ir1–Cl4_Å": 3.35, "forming_Cl4–B5_Å": 1.78, "bonded": "Ir to 5 B; Cl to 1 B; B to 3 B"}}, "at_the_top": {"bonds_to_the_slab_Å": {"Ir1–B(l)": [2.07, 2.13, 2.21, 2.25], "Cl3–B(l)": [1.8], "B5–B(l)": [1.65, 1.82, 1.88, 2.14]}, "own_bonds_Å": {"Ir1–Cl2": 2.37, "Ir1–Cl4": 2.39, "Ir1–B5": 2.02}, "bader_charge_e": -1.12, "bader_charges_e": {"Ir1": 0.13, "Cl2": -0.44, "Cl3": -0.58, "Cl4": -0.45, "B5": 0.23}, "work_function_eV": {"the_layer_alone": 5.32, "with_it": 6.36}, "wavenumbers_cm-1": "14 64 72 92 115 124 136 160 177 270 290 316 365 375 884", "structure_Å": "Ir1 0.00 0.00 2.20; Cl2 -1.75 1.07 3.39; Cl3 0.17 -2.58 3.29; Cl4 1.56 0.78 3.84; B5 0.51 1.80 1.43; B(l) 1.62 -0.88 0.98; B(l) -0.58 0.43 0.20; B(l) 0.41 -2.12 1.57; B(l) -1.25 -1.02 0.91; B(l) 2.32 1.95 0.91; B(l) 1.09 3.05 0.53; B(l) -0.66 2.96 0.69"}}, "notes": ["The equation's B* is a further atom on the whole layer, which is often bound more weakly than the layer's own, and its coverage isn't the layer's. Handing the same piece to the layer's own atoms is another step, the plain splitting.", "Where a top lies below the reactants or the products, the barrier is only the rise to the higher of those."], "doubts": ["Some of these results are doubtful; see the notes after them."], "notes_on_the_results": {"doubts": ["IrCl3* moves an atom of the slab or the layer by 0.83 Å, so it doesn't simply lie on the face as that was cut.", "On PET-MAD 31 of 112 starts of IrCl3* broke up, so it may split as it lands. Its state is only the lowest that stayed whole.", "On a rigid slab the saddle has no imaginary mode, so its lowest one is left out of the rates.", "The top moves an atom of the slab or the layer by 1.27 Å, so it doesn't simply lie on the face as that was cut."]}, "run_times": ["a search for a fragment's layers with the learned potential PET-MAD (120 atoms): 2,383 s on 16 vCPUs (AMD EPYC).", "anneals by molecular dynamics, and relaxations with a learned potential, and not DFT (118 atoms): 111 s on one shared H100.", "relaxations with a learned potential, and not DFT (118 atoms): 3 s on one shared H100.", "rev-vdW-DF2 relaxation of a slab in our DFT code, 5 runs (118 atoms): 94 to 201 s each on 16 vCPUs (AMD EPYC).", "rev-vdW-DF2 single point on a slab in our DFT code, with a search for lower electronic states, 4 runs (118 to 123 atoms): 68 to 1,767 s each on 16 vCPUs (AMD EPYC, Intel Xeon).", "a search for a fragment's poses with the learned potential PET-MAD (122 atoms): 2,423 s on 16 vCPUs (Intel Xeon).", "a search for a step's saddles with the learned potential PET-MAD (123 atoms): 2,933 s on 16 vCPUs (AMD EPYC).", "rev-vdW-DF2 search for a saddle and its ends in our DFT code, with the learned potential PET-MAD choosing the steps, 2 runs (123 atoms): 877 to 1,173 s each on 16 vCPUs (AMD EPYC, Intel Xeon).", "r²SCAN+rVV10 single point on a slab in our DFT code, with a search for lower electronic states, 2 runs (118 to 123 atoms): 435 to 721 s each on 16 vCPUs (AMD EPYC, Intel Xeon).", "optB88-vdW single point on a slab in our DFT code, with a search for lower electronic states, 2 runs (118 to 123 atoms): 145 to 265 s each on 16 vCPUs (Intel Xeon).", "RPBE single point on a slab in our DFT code, with a search for lower electronic states, 2 runs (118 to 123 atoms): 83 to 86 s each on 16 vCPUs (AMD EPYC).", "rev-vdW-DF2 force constants of an adsorbate by finite differences in our DFT code (123 atoms): 932 s on 16 vCPUs (AMD EPYC)."]}